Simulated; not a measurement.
{"formula": "Mg2Pt3Al", "space_group": "Cmmm", "property": "relaxed structure and formation energy", "method": {"name": "r²SCAN", "program": "our DFT code", "known_error": "On alloys and other crystals with few anions or none in our tests, it missed measured formation enthalpies by 0.05 eV per atom and volumes by 1.5% on average. Its competing phases and elements may have used any of our builds. Put on one zero, their energies agreed within 0.13 meV per atom in nine of ten, but about one magnetic run in fifty ended in another state."}, "notes": ["A learned potential took the relaxation's first steps, and DFT finished it. No distortion of lower symmetry was looked for, except any that an order of spins or orbitals brings, so the crystal may be unstable against one.", "The values with spin–orbit coupling rest on a further run, with no atom moved. All the others leave it out. In our tests on six compounds, our DFT code and VASP differed by 0.01 eV per atom on average in the coupling's effect on the formation energy.", "The hull is built from a list of measured and predicted phases of these elements, in the same method. Most of those were relaxed by a learned potential and then loosely by DFT, which in a few left the potential's cell as it was.", "In our tests the cohesive energies of 22 transition metals missed by 0.4 eV per atom on average, and a compound carries its elements' errors in proportion.", "The states at the Fermi level are averaged over about 0.1 eV.", "A label such as Mg1 counts that element's sites, in the structure's order.", "The formation energy is relative to hcp Mg, fcc Pt and fcc Al.", "Our list of phases has no other structure of this formula, so none was compared."], "values": {"formation_energy_eV_per_atom": -0.996, "energy_above_hull_meV_per_atom": 0, "cohesive_energy_eV_per_atom": 5.0, "band_gap_eV": 0.0, "states_at_fermi_level_per_eV_per_atom": 0.19, "unenhanced_sommerfeld_coefficient_mJ_per_K2_per_mol_of_atoms": 0.46, "density_g_per_cm3": 12.14, "volume_Å3_per_atom": 15.07, "magnetic_order": "none", "formation_energy_with_spin_orbit_eV_per_atom": -0.962, "band_gap_with_spin_orbit_eV": 0.0, "states_at_fermi_level_with_spin_orbit_per_eV_per_atom": 0.19, "dimensions_of_bonding": 3, "is_polar": false, "nearest_neighbours_Å": {"Pt–Al": 2.62, "Mg–Pt": 2.65}, "neighbours": {"Mg1": "8 Pt (4 at 2.77 and 4 at 2.83 Å) and 4 Mg at 2.92 Å [cuboctahedron]", "Mg2": "8 Pt (4 at 2.65 and 4 at 2.66 Å) and 4 Al at 2.91 Å [distorted cuboctahedron]", "Mg3": "8 Pt (2 at 2.78, 2 at 2.79 and 4 at 2.81 Å) and 4 Mg (2 at 2.91 and 2 at 2.92 Å) [cuboctahedron]", "Pt1": "2 Al at 2.65 Å, 6 Mg (2 at 2.66, 2 at 2.77 and 2 at 2.78 Å) and 4 Pt at 2.94 Å", "Pt2": "3 Al (1 at 2.62 and 2 at 2.63 Å), 5 Mg at 2.65 to 2.83 Å and 4 Pt (2 at 2.88 and 2 at 2.94 Å)", "Al": "8 Pt (2 at 2.62, 4 at 2.63 and 2 at 2.65 Å), 2 Mg at 2.91 Å and 2 Al at 2.95 Å [distorted cuboctahedron]"}, "lowest_mixture_of_other_formulas": [{"formula": "MgPt2Al", "space_group": "P4/mmm", "share_of_atoms": 0.5, "formation_energy_eV_per_atom": -1.027, "structure_is_from": "Alexandria"}, {"formula": "Mg5Pt6Al", "space_group": "Immm", "share_of_atoms": 0.5, "formation_energy_eV_per_atom": -0.958, "structure_is_from": "Alexandria"}], "energy_above_that_mixture_meV_per_atom": -3}, "structure": {"cell": {"a": 4.129, "b": 12.398, "c": 7.063}, "sites": [["Mg", "2a", 0, 0, 0], ["Mg", "2d", 0, 0, 0.5], ["Mg", "4i", 0, 0.3329, 0], ["Pt", "4l", 0, 0.5, 0.2623], ["Pt", "8n", 0, 0.169, 0.2699], ["Al", "4j", 0, 0.335, 0.5]], "relaxed_in": "r²SCAN", "before_relaxation": {"source": "a calculated one from the Alexandria database", "space_group": "Cmmm", "cell": {"a": 4.147, "b": 12.494, "c": 7.154}, "sites": [["Mg", "2a", 0, 0, 0], ["Mg", "2d", 0, 0, 0.5], ["Mg", "4i", 0, 0.3327, 0], ["Pt", "4l", 0, 0.5, 0.261], ["Pt", "8n", 0, 0.1691, 0.2698], ["Al", "4j", 0, 0.3351, 0.5]]}}, "notes_on_the_results": {"notes": ["The relaxed crystal is itself among the listed phases, one from Alexandria.", "No lower state came from starting with parallel spins."]}, "run_times": {"relaxation_and_ground_state": ["The learned potential PET-MAD, first guess at the structure, which DFT may not use (12 atoms): 13 s on 4 vCPUs (AMD EPYC).", "Our DFT code, r²SCAN single point, 5 runs (12 atoms): from 12 s (192 k-points, light settings) to 28 s (480 k-points) on 4 vCPUs (AMD EPYC), summing to 88 s.", "Our DFT code, r²SCAN relaxation, 2 runs (12 atoms): 11 s (216 k-points, 5 steps) and 13 s (480 k-points, 4 steps) on 16 vCPUs (AMD EPYC).", "Our DFT code, r²SCAN single point with band energies (12 atoms, 240 k-points, bands at 208 k-points): 15 s on 16 vCPUs (AMD EPYC).", "Our DFT code, r²SCAN single point with density of states (12 atoms, 96 k-points, 768-point k-mesh for the density of states): 10 s on 16 vCPUs (AMD EPYC).", "Our DFT code, r²SCAN+SOC single point with density of states (12 atoms, 96 k-points, 768-point k-mesh for the density of states): 30 s on 16 vCPUs (AMD EPYC).", "Together these used 28 vCPU-minutes."]}}